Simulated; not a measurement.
{"formula": "EuNi2As2", "space_group": "I4/mmm", "property": "magnetic ground state among collinear orders", "method": {"name": "r²SCAN", "program": "dft", "known_error": "On compounds whose moments are Eu's in our tests, it told rightly whether a magnet has a net moment or is an antiferromagnet in 40 of 65, gave a net moment to 25 of the 51 antiferromagnets, and gave moments to all 6 that have no magnetic order. Its competing phases and elements may have used one too. Put on one zero, their energies agreed within 0.13 meV per atom in nine of ten, but about one magnetic run in fifty ended in another state."}, "notes": ["The moments are spins alone, and a site's is that within a sphere whose radius is about 0.4 of its atom's shortest bond.", "r²SCAN puts Eu's filled 4f levels too high, which narrows the gap of a compound of divalent Eu or closes it, and its volume can be 5% too small.", "r²SCAN can choose the wrong magnetic order in a metal."], "caution": "Some of these results are doubtful; see the notes after them.", "structure": {"cell": {"a": 4.08, "c": 10.107}, "sites": [["Eu", "2a", 0, 0, 0], ["Ni", "4d", 0, 0.5, 0.25], ["As", "4e", 0, 0, 0.3651]], "relaxed_in": "r²SCAN", "starting_structure": "a calculated one from the Materials Project"}, "values": {"magnetic_order": "antiferromagnetic", "kind_of_order_is_decided_in_this_method": true, "net_moment_μB_per_formula_unit": 0.0, "site_moments_μB": {"Eu": [6.75, -6.75]}, "list_of_orders": [{"order": "the ground state's order (spins opposed in none of the Eu–Eu pairs at 4.09 Å, none at 5.78 Å and all at 5.81 Å)", "energy_meV_per_magnetic_atom": -15.2}, {"order": "spins opposed in all of the Eu–Eu pairs at 4.09 Å, none at 5.78 Å and half at 5.81 Å", "energy_meV_per_magnetic_atom": -13.0}, {"order": "spins opposed in half of the Eu–Eu pairs at 4.09 Å, all at 5.78 Å and half at 5.81 Å", "energy_meV_per_magnetic_atom": -3.3}, {"order": "parallel spins", "energy_meV_per_magnetic_atom": 0}]}, "measured": ["The measured magnetic order of its Eu atoms is antiferromagnetic, helical, k = (0, 0, 0.92), at 2 K, by neutron diffraction, on a single crystal (Jin et al., arXiv:1811.07343, 2018).", "The measured ordered moment of its Eu atoms is 6.75 μB, at 2 K, by neutron diffraction, on a single crystal (Jin et al., arXiv:1811.07343, 2018).", "A real order can be non-collinear, or repeat over a longer distance than any of the few arrangements that are calculated.", "An ordered moment that is measured by neutrons includes the orbital part, and in an antiferromagnet is lowered by zero-point fluctuations of the spins, while a calculated one is the spin within a sphere."], "ground_state": {"method": "r²SCAN", "program": "dft", "energy_above_hull_meV_per_atom": 0}, "notes_on_the_results": {"notes": ["By their coarse meshes of k-points, the list's energies can be several meV off.", "Spins are parallel out to 5.77 Å, and opposed in all of the Eu–Eu pairs at 5.82 Å and in none at 8.16 Å. The spins form alternating (001) layers, 5.1 Å apart.", "This is the lowest state found from four collinear starts. The list's distances and energies, per Eu, are from rougher runs with fewer k-points, on the structure relaxed from parallel spins. With the two compared states relaxed and with the full k-points, this state lies 13.2 meV per Eu below parallel spins."]}}